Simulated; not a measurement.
{"formula": "Na2Y2NpS6", "space_group": "C2/m", "property": "refractive index and optical absorption", "method": {"name": "r²SCAN+rVV10 by independent particles, moved to HSE06's gap, without excitons, local fields, phonons or spin–orbit coupling", "program": "dft", "known_error": "We have no test on magnets, and in our tests on 54 other crystals with direct gaps over 1.2 eV, it missed the refractive index measured below the gap by 3% on average."}, "notes": ["In a magnet one shift for all transitions is crude, and those within an ion's own shell, which colour many such crystals, are missing. With Np, spin–orbit coupling could lower the edge by anything from almost nothing to about 1.2 eV, and no value from this spectrum is corrected for that. If p, d or f levels of Np form a band edge, spin–orbit coupling mixes them, which can brighten a weak or forbidden transition, though not one that parity forbids, and can shrink the spread between polarisations. r²SCAN+rVV10 misplaces the f levels of Np, so the transitions from or to them are unreliable.", "Spin–orbit coupling, which is left out, splits a partly filled f shell, and may change the gap and this spectrum markedly.", "The onsets share the error of HSE06's gap. We have no test on such magnets, and in our tests on four magnetic dioxides of actinides HSE06 missed the measured gap by 0.3 eV on average.", "The remaining notes are on the crystal's structure and ground state.", "A partly filled 5f shell has several states in r²SCAN, and a calculation can end in one that is up to 0.1 eV per atom above the lowest, with another gap and another ranking of the magnetic orders.", "The ground state's moments on neptunium are the spins alone, without the orbital moments that spin–orbit coupling brings. The real moments on neptunium, and their order, may be quite different, or they may vanish.", "r²SCAN puts the filled 5f levels of neptunium too high and the empty ones too low, so the real gap may be much wider than r²SCAN's.", "With spin–orbit coupling a gap in r²SCAN+rVV10 is usually too narrow, so it needn't be nearer the real one than the gap without.", "r²SCAN+rVV10 can choose the wrong magnetic order, or give one to a crystal that really has none."], "values": {"refractive_index_at_long_wavelengths": 2.18, "electronic_permittivity": 4.75, "refractive_index_at_589_nm": 2.27, "refractive_index_at_589_nm_by_polarisation": {"perpendicular to the ab plane": 2.14, "along a": 2.33, "along b": 2.33}, "birefringence_at_long_wavelengths": 0.163, "birefringence_at_589_nm": 0.195, "abbe_number": 17, "onset_of_direct_absorption_at_1_per_μm_eV": 3.19, "onset_above_band_gap_eV": 0.22, "onset_of_direct_absorption_at_10_per_μm_eV": 3.97, "direct_absorption_at_589_nm_per_μm": 0, "efficiency_of_an_ideal_solar_cell_0.5_μm_thick_by_direct_absorption_percent": 2.1}, "structure": {"cell": {"a": 6.89, "b": 11.896, "c": 6.941, "beta": 109.29}, "sites": [["Na", "4g", 0, 0.1689, 0], ["Y", "4h", 0, 0.3345, 0.5], ["Np", "2c", 0, 0, 0.5], ["S", "4i", 0.2499, 0, 0.2741], ["S", "8j", 0.2379, 0.1662, 0.7255]], "relaxed_in": "r²SCAN+rVV10", "starting_structure": "a calculated one from the Alexandria database"}, "ground_state": {"method": "r²SCAN+rVV10", "program": "dft", "energy_above_hull_meV_per_atom": 34, "magnetic_order": "antiferromagnetic"}, "notes_on_the_results": {"notes": ["Every transition is moved up by 1.52 eV, which makes the least direct gap 3.06 eV, as in HSE06. The band gap in HSE06 is 2.97 eV, and without phonons nothing is absorbed between the two.", "The transition across r²SCAN+rVV10's least direct gap is forbidden or nearly so: its Kane energy 2|p|²/m is under 0.01 eV. The first transition at that point whose mean Kane energy is 1 eV or more lies 1.96 eV higher.", "Some polarisation reaches 1 per μm at 3.12 eV, and at 3.21 eV all of them do, a spread of 0.10 eV. The first polarisation lies along b and the last nearly perpendicular to the ab plane, 90° apart.", "Up to 10 eV, the mean ε₂, smoothed by 0.1 eV, has peaks of 6.1 at 5.9 eV and 7.5 at 8.4 eV.", "Sunlight (AM1.5G) offers 2.0 mA/cm² above the band gap of 2.97 eV, of which a film 500 nm thick on a mirror, with no reflection at its front, absorbs 0.9 by direct transitions. With only the radiative loss of a perfect absorber with that gap, a film's efficiency would be 2.1%."]}, "run_times": {"this_property": ["HSE06 single point with band energies (22 atoms, 18 k-points, bands at 4 k-points, spin-polarised): 14 min on 16 vCPUs (Intel Xeon).", "HSE06 single point with band energies (22 atoms, 18 k-points, bands at 4 k-points, spin-polarised): 7.0 min on 32 vCPUs (Intel Xeon).", "PBEsol+U single point, 2 runs (22 atoms, 9 k-points, spin-polarised): 20 to 60 s each on 4 vCPUs (Intel Xeon).", "PBEsol+U single point (22 atoms, 9 k-points, spin-polarised): 31 s on 16 vCPUs (AMD EPYC).", "PBEsol+U search for the lowest filling of the orbitals (22 atoms, 9 k-points, spin-polarised, light settings): 57 s on 4 vCPUs (AMD EPYC).", "r²SCAN+rVV10 single point with independent-particle optics, 2 runs (22 atoms, 80 k-points, spin-polarised): 1.8 min (1 k-point for the optics, 82 empty bands) and 92 min (142 empty bands, k·p interpolation between the k-points) on 16 vCPUs.", "Together these used 33 vCPU-hours."]}}